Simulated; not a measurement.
{"material": "amorphous Al oxynitride with 43% N", "nominal_atomic_percent": {"Al": 44.75, "N": 23.76, "O": 31.49}, "how_its_cells_were_made": "The learned potential PET-MAD-S 1.6 cooled 6 melts of about 98 atoms (starting temperature 3400 to 4100 K) at 76 to 270 K/ps, with its pressure corrected to DFT's, to 45% of their starting temperature, and then to 300 K in a few ps. VASP, in r²SCAN+rVV10 without spin, then relaxed each glass's atoms and volume at 0 K. Springs kept the hot anions from pairing. So fast a quench leaves more disorder than a real glass has, and the composition may really crystallise or unmix.", "cells": 6, "density": {"method": "The volume that VASP's r²SCAN+rVV10 gave after the learned potential's quench.", "known_error": "It was 4% from the measured density (root mean square) in 45 oxide glasses and dense films.", "g_per_cm3": 3.12}, "thermal_conductivity": {"method": "Calculated by the harmonic theory of Allen and Feldman, in r²SCAN+rVV10 without spin, by our plane-wave PAW DFT code. That relaxed each cell's atoms again at its volume, to 0.003 eV/Å, and found its force constants by perturbation theory, at 500 eV and Γ. They were interpolated to 4×4×4 wavevectors, with the long-ranged forces of the Born charges. A mode's diffusivity sums its couplings to the others by the heat flux, and we gave that sum's delta function a Gaussian's standard deviation of 1.6 to 1.7 meV, which is four spacings of the lower half of the modes. The modes have Bose–Einstein statistics, and the structure is frozen at every temperature. Anharmonicity, the long free paths of sound waves, any electrons' heat and a film's interfaces are left out.", "known_error": "It usually reads low, and it failed its check on films. For about 55 bulk oxide glasses at room temperature, it gave a median 0.8 of the measured value, and 0.65 to 1.1 for eight in ten. About a quarter of those were measured as diffusivities, which we multiplied by our own heat capacities. For 19 oxide and nitride films the median was 0.8 too, but that range was 0.5 to 1.6, and it predicted the changes between one laboratory's films no better than assuming none. In–Zn and In–Ga–Zn oxides read 0.45 to 0.75, and no oxide of Hf or Zr could be checked. Other temperatures are nearly unchecked, and the cold values can be much lower still, as Si₃N₄'s was at 100 K.", "numerical_tests": "In tests on three to fourteen oxide cells each, other k-points, a higher cutoff or HSE06 moved the value at 300 K by under 2%. Twice the atoms moved Al₂O₃'s by 2%, and SiO₂'s by −1 ± 8%. VASP's force constants, with our own sum, agreed within 3% in two cells.", "cautions": ["Some of these results are doubtful; see the notes after them."], "at_300_k_w_per_m_k": 1.6, "its_standard_error_over_the_cells": 0.02, "by_cell_at_300_k_w_per_m_k": {"1": 1.62, "2": 1.66, "3": 1.55, "4": 1.66, "5": 1.53, "6": 1.6}, "thermal_diffusivity_at_300_k_mm2_per_s": 0.669, "by_temperature_w_per_m_k": {"100 K": 0.583, "150 K": 0.956, "200 K": 1.24, "250 K": 1.45, "300 K": 1.6, "400 K": 1.8, "500 K": 1.91, "600 K": 1.98}, "notes_on_the_results": {"cautions": ["In every cell, halving or doubling the Gaussian changes the value at 100 K by 13 to 15%."]}}, "minimum_thermal_conductivity": {"method": "Cahill and Pohl's formula, for comparison, with the speeds of sound from Voigt's averages of VASP's r²SCAN+rVV10 elastic constants. For those a learned potential proposed how the ions follow a strain.", "known_error": "For about 75 oxides and nitrides, the value at 300 K was a median 1.0 times the measured one, and 0.7 to 1.6 for eight in ten. Such cells' Young's moduli average about a fifth under the measured ones, so the speeds are probably a tenth low.", "longitudinal_and_transverse_speeds_km_per_s": [9.05, 5.09], "at_300_k_w_per_m_k": 1.5, "at_high_temperature_w_per_m_k": 2.2}, "thermodynamics": {"method": "Our harmonic sums over the same r²SCAN+rVV10 modes of our DFT code, at constant volume.", "known_error": "They weren't checked against measurements. They leave out anharmonicity, expansion, the glass transition and the configurational entropy.", "heat_capacity_j_per_g_k": {"100 K": 0.198, "150 K": 0.371, "200 K": 0.53, "250 K": 0.664, "300 K": 0.77, "400 K": 0.918, "500 K": 1.01, "600 K": 1.06}, "vibrational_entropy_at_300_k_j_per_k_and_mole_of_atoms": 12.2, "zero_point_energy_mev_per_atom": 93.2}, "vibrations": {"method": "Our sums over the same harmonic r²SCAN+rVV10 modes and Allen–Feldman diffusivities of our DFT code, with the cells pooled. A participation ratio is 1 where all atoms share a mode's energy equally.", "known_error": "They weren't checked against measurements. In four cells of various glasses, VASP's wavenumbers agreed within about 5 cm⁻¹ (root mean square). So small a cell describes the lowest band poorly, and overstates a localised mode's participation ratio.", "columns": ["per cent of the modes", "their mean diffusivity in mm²/s", "per cent of the conductivity at 300 K", "their mean participation ratio at Γ", "per cent of the infrared intensity at Γ, by the Born charges of every cell"], "by_wavenumber_per_cm": {"0 to 50": [0.1, 3.846, 1.1, null, 0.0], "50 to 100": [1.3, 1.978, 5.8, 0.16, 0.3], "100 to 150": [3.3, 1.097, 8.4, 0.41, 0.8], "150 to 200": [5.3, 0.866, 10.3, 0.5, 0.9], "200 to 250": [6.9, 0.82, 12.2, 0.49, 1.2], "250 to 300": [7.6, 0.795, 12.4, 0.48, 2.1], "300 to 350": [7.7, 0.777, 11.6, 0.47, 3.2], "350 to 400": [6.9, 0.746, 9.4, 0.49, 3.0], "400 to 450": [6.1, 0.665, 7.0, 0.48, 3.8], "450 to 500": [6.0, 0.602, 5.6, 0.45, 5.2], "500 to 550": [6.2, 0.508, 4.5, 0.43, 6.1], "550 to 600": [6.1, 0.407, 3.3, 0.42, 8.8], "600 to 650": [6.1, 0.306, 2.2, 0.37, 12.6], "650 to 700": [6.2, 0.253, 1.6, 0.32, 15.2], "700 to 750": [6.1, 0.25, 1.4, 0.3, 13.6], "750 to 800": [5.6, 0.254, 1.2, 0.29, 10.6], "800 to 850": [4.7, 0.257, 0.9, 0.26, 6.2], "850 to 900": [3.6, 0.255, 0.6, 0.21, 2.8], "900 to 950": [2.5, 0.248, 0.4, 0.13, 2.1], "950 to 1000": [0.9, 0.199, 0.1, 0.08, 0.8], "1000 to 1050": [0.7, 0.067, 0.0, 0.04, 0.8]}}, "dielectric_response": {"method": "Perturbation theory in r²SCAN+rVV10 by our DFT code, on a shifted 2×2×2 mesh, with the ions' part from the harmonic modes at Γ. One soft mode can dominate that part in a cell, so these are medians over every cell.", "known_error": "These weren't themselves checked against measurements. In 356 oxide cells both constants were a median 2% above those of a method in VASP, whose static constant erred by about 25% against measured oxides. That one was 1.6 to 1.8 times too high for five of nine films with much La or Zr, and only 0.4 to 0.6 of the four highest measured constants, those of Nb₂O₅, SrTa₂O₆, LaLuO₃ and a bismuth borate.", "electronic_dielectric_constant": 3.46, "static_dielectric_constant": 9.13, "mean_born_charges_e": {"Al": 2.66, "N": -2.31, "O": -2.03}}, "notes_on_the_results": {"remarks": ["1 of the 6 melts showed Bragg peaks at first, and ended amorphous only when cooled again, faster."]}, "run_times": ["r²SCAN+rVV10 relaxation, perturbation theory with a field and Allen–Feldman sums in our DFT code, 6 runs (96 to 103 atoms): 214 to 372 s each on 16 vCPUs (AMD EPYC)."]}